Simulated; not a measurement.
{"formula": "LaY2Pt9", "space_group": "R-3m", "property": "orbital make-up of the electronic states", "method": {"name": "r²SCAN, with Löwdin's projections of the states", "program": "our DFT code", "known_error": "In our tests on 61 crystals, our DFT code and VASP agreed within 0.05 eV on a centre and 1 point on a share nine times in ten, but another choice of orbitals often changes a share by 10 to 60% of itself, and typically moves a centre by 0.1 eV, or by 0.3 for an early metal's d and 0.7 for a metal's p."}, "notes": ["Our DFT code projects the states on free atoms' orbitals, made orthogonal by Löwdin's method, and our own script averages over energy, so counts and shares are approximate.", "A shell's centre is the mean energy of the middle 80% of its filled states, over all its element's atoms, and its marks are the means around their 10% and 90% points. Its count includes its share of the bonds, so a formally empty shell has one too.", "Energies are from the Fermi level, and states are counted down to −12 eV, or −17 for La 5d and Y 4d. A shell may have gaps between its marks, so its centre is a mean and needn't be a level. Weight in a distant band can pull a mark far out, and the centre too.", "Densities of states are of both spins, and are converged to about 5%, except beside narrow peaks and in dips. Those at the Fermi level are averaged over about 0.1 eV, so beside a steep edge they take in its tail.", "The rest of the states lies in shells that aren't named, such as most elements' outer s, or in no orbital, as between the atoms. Most metals' empty p shells aren't projected on, so their neighbours' counts and shares take in part of that weight.", "The d shells of La and Y are wide enough to take in part of the neighbours' states, so their weight in the filled states and at the Fermi level can be too high.", "The f shell of La is empty in the free atom, so its count is mixed in from other states, and its weight in the filled states and at the Fermi level depends much on the projection.", "These states are calculated without spin–orbit coupling, which would split Pt 5d."], "values": {"filled_shells": {"La 5d": {"electrons_per_atom": 2.1, "centre_eV": -3.2, "lower_mark_eV": -6.0, "upper_mark_eV": -0.5}, "La 4f": {"electrons_per_atom": 0.2, "centre_eV": -2.26, "lower_mark_eV": -4.9, "upper_mark_eV": -0.4}, "Y 4d": {"electrons_per_atom": 2.0, "centre_eV": -3.31, "lower_mark_eV": -6.0, "upper_mark_eV": -0.7}, "Pt 5d": {"electrons_per_atom": 8.9, "centre_eV": -3.47, "lower_mark_eV": -5.7, "upper_mark_eV": -1.2}}, "states_at_the_fermi_level_per_eV_per_atom": 0.76, "mean_states_per_eV_per_atom_in_ranges_from_the_fermi_level": {"−1.5 to 0 eV": 0.8, "−0.3 to 0 eV": 0.71, "0 to 0.3 eV": 0.68, "0 to 1.5 eV": 0.47}, "shares_at_the_fermi_level_percent": {"Pt 5d": 59, "Y 4d": 11, "La 5d": 6, "La 4f": 1, "the rest": 23}, "states_at_the_fermi_level_per_eV_per_atom_of_its_element": {"La 5d": 0.52, "La 4f": 0.088, "Y 4d": 0.51, "Pt 5d": 0.6}}, "structure": {"cell": {"a": 5.412, "c": 26.425}, "sites": [["La", "3a", 0, 0, 0], ["Y", "6c", 0, 0, 0.1406], ["Pt", "3b", 0, 0, 0.5], ["Pt", "6c", 0, 0, 0.3329], ["Pt", "18h", 0.1642, 0.8358, 0.2474]], "relaxed_in": "r²SCAN", "starting_structure": "a calculated one from the Alexandria database"}, "ground_state": {"method": "r²SCAN", "program": "our DFT code", "energy_above_hull_meV_per_atom": 13, "magnetic_order": "none"}, "notes_on_the_results": {"notes": ["Within 1.5 eV of the Fermi level the density of states, per eV and atom and averaged over about 0.1 eV, is highest (1.45) at the lower end of that range. Within 1.5 eV of the Fermi level it is lowest (0.21) at +0.50 eV."]}, "run_times": {"this_property": ["Our DFT code, r²SCAN single point with density of states (12 atoms, 8×8×8 k-mesh, 14×14×14 k-mesh for the density of states): 39 s on 16 vCPUs (AMD EPYC)."]}}